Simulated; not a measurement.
{"formula": "Ni6AgAl", "space_group": "P4/mmm", "property": "magnetic moments under pressure", "method": {"name": "r²SCAN, from cells of slightly less and more volume with the shape and atoms relaxed, at 0 K", "program": "dft", "known_error": "In our tests of r²SCAN on three strongly magnetic metals, the net moment's fall with pressure was within 12% of the measured one in two of them, but three times too small in YFe₂, and in 29 crystals whose d ln m/d ln V was 1 or more, another meta-GGA found no magnetic order in half, and typically differed by a factor of two in the rest."}, "notes": ["The remaining notes are on the crystal's structure and ground state.", "r²SCAN can give a metal moments that are too large, or that the real one lacks, and can choose the wrong order."], "values": {"log_moment_slope_with_log_volume": 1.1, "hydrostatic_bulk_modulus_GPa": 188}, "structure": {"cell": {"a": 3.591, "c": 7.177}, "sites": [["Ni", "1a", 0, 0, 0], ["Ni", "1b", 0, 0, 0.5], ["Ni", "4i", 0, 0.5, 0.2612], ["Ag", "1c", 0.5, 0.5, 0], ["Al", "1d", 0.5, 0.5, 0.5]], "relaxed_in": "r²SCAN", "starting_structure": "a guess, made by putting other elements into a known structure and scaling its cell"}, "ground_state": {"method": "r²SCAN", "program": "dft", "energy_above_hull_meV_per_atom": 151, "magnetic_order": "ferromagnetic"}, "notes_on_the_results": {"notes": ["With 2% less and more volume (steps of 0.02 in ln V), and the shape and atoms relaxed, in the same magnetic order, the pressure changes by +3.95 and −3.59 GPa, which is a bulk modulus of 188 GPa. Each 1% of volume changes a by 0.34% and c by 0.33%.", "The integral of the spin density's size, which is 0.47 μB per atom, changes by −2.26% when squeezed and by +2.13% when stretched, so d ln m/d ln V is 1.10. The net moment changes by −0.052 and +0.047 μB per formula unit."]}, "run_times": {"this_property": ["r²SCAN relaxation in a fixed cell, 5 runs (8 atoms, 968 k-points, spin-polarised): from 12 s (2 steps) to 31 s (3 steps) on 16 vCPUs, summing to 1.7 min."]}}